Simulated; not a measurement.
{"formula": "YSc5Rh6", "space_group": "Cmmm", "property": "electric field gradients and quadrupole couplings", "method": {"name": "r²SCAN", "program": "dft", "known_error": "In our tests on 74 crystals, 83 quadrupole couplings of various elements lay typically 10% from the measured ones, and within 25% four times in five, though small ones can be far off."}, "notes": ["The gradients are for atoms at rest. Vzz is the tensor's principal value of largest size. A coupling is the size of eQVzz/h, for the isotope's tabulated quadrupole moment Q (Stone, IAEA, INDC(NDS)-0833, 2021). A site's number counts its element's sites in the structure's order."], "caution": "Some of these results are doubtful; see the notes after them.", "structure": {"cell": {"a": 4.586, "b": 13.773, "c": 6.5}, "sites": [["Y", "2a", 0, 0, 0], ["Sc", "2d", 0, 0, 0.5], ["Sc", "4i", 0, 0.3307, 0], ["Sc", "4j", 0, 0.3331, 0.5], ["Rh", "4l", 0, 0.5, 0.2596], ["Rh", "8n", 0, 0.1698, 0.2544]], "relaxed_in": "r²SCAN", "starting_structure": "a calculated one from the Alexandria database"}, "values": {"sites": {"Y": {"Vzz_1e21_V_per_m2": 0.31, "asymmetry": 0.3}, "Sc1": {"Vzz_1e21_V_per_m2": 0.67, "asymmetry": 0.97, "Vzz_axis": "along c", "isotope": "45Sc", "quadrupole_coupling_size_MHz": 3.55, "highest_NQR_line_MHz": 0.685}, "Sc2": {"Vzz_1e21_V_per_m2": -0.35, "asymmetry": 0.06, "Vzz_axis": "along c", "isotope": "45Sc", "quadrupole_coupling_size_MHz": 1.89, "highest_NQR_line_MHz": 0.404}, "Sc3": {"Vzz_1e21_V_per_m2": 0.23, "asymmetry": 0.54, "Vzz_axis": "along a", "isotope": "45Sc", "quadrupole_coupling_size_MHz": 1.23, "highest_NQR_line_MHz": 0.255}, "Rh1": {"Vzz_1e21_V_per_m2": 1.91, "asymmetry": 0.69}, "Rh2": {"Vzz_1e21_V_per_m2": 1.53, "asymmetry": 0.38}}}, "ground_state": {"method": "r²SCAN", "program": "dft", "energy_above_hull_meV_per_atom": 21, "magnetic_order": "none"}, "notes_on_the_results": {"notes": ["At Sc2, a coarser mesh of k-points changes the gradient by 11%.", "At Sc3, a coarser mesh of k-points changes the gradient by 18%.", "At Y, Rh1 and Rh2, a coarser mesh of k-points may change the gradient by up to a quarter, or by 0.04 × 10²¹ V/m² where it is small.", "Where the asymmetry is near 1, Vzz's sign and axis say little."]}, "run_times": {"this_property": ["r²SCAN single point with electric field gradients (12 atoms, 900 k-points): 17 s on 16 vCPUs (AMD EPYC).", "r²SCAN single point with electric field gradients (12 atoms, 432 k-points): 30 s on 4 vCPUs (AMD EPYC).", "Together these used 6.5 vCPU-minutes."]}}